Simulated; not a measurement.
{"property": "core-level binding energies and their shifts (XPS)", "surface": "α-cristobalite SiO₂(101) with 4.9 single silanols per nm²", "species": "Y(MeCp)3 (tris(methylcyclopentadienyl)yttrium), adsorbed whole. Its Y is bonded to 1 O of the surface.", "structure_from": "r²SCAN+rVV10 in our DFT code relaxed it, after a search with a learned potential. It's the lowest structure found in which the adsorbate stays whole, and its reactions, which may lead lower, weren't searched for. In that functional it lies at -1.50 eV from the clean slab and the free adsorbate.", "series": ["Core levels after adsorption of compounds of Y on α-cristobalite SiO₂(101) with 4.9 single silanols per nm², changing the ligands", "Core levels after adsorption of Y(MeCp)3 on the metals, nitrides and oxides that meet in selective deposition, changing the surface"], "slab": "The slab was cut from the bulk crystal, with two sheets of tetrahedra. Its lowest layers are held at the bulk's places, and their cut bonds are capped with H. Its top was annealed with the learned potential PET-MAD-S 1.6, and r²SCAN+rVV10 then chose among several forms. Here its cell has 64 O, 32 Si, 37 H, Y and 18 C in all, on 1.63 nm², which makes 0.61 of the added species per nm².", "definition": "A binding energy is the energy that takes one electron out of that atom's core shell, with the other electrons relaxed and the nuclei held, as in the main line of an X-ray photoelectron spectrum (XPS). It counts from the clean face's vacuum level, with the substrate's own lines held where they are on the clean face, as spectra are aligned in practice. A measured spectrum counts from the sample's Fermi level, and so lies several eV lower, so it's the distances between the lines here, the substrate's included, that compare with one. A shift is this line less the other, so that a positive one is a higher binding energy. Its initial-state part is the change in the depth of the shell's Kohn–Sham level without a hole, and its final-state part is the rest, which is negative where the hole is better screened. Satellites, multiplets and vibrations are left out.", "method": "Plane-wave PAW DFT in VASP 6.6.1, in r²SCAN, HSE06 and PBEsol, all on that one structure, with a cutoff of 450 eV, real-space projectors, Gaussian smearing of 0.05 eV, the Γ point, and the Coulomb kernel cut off across the vacuum. The PAW files are O, Si_GW, H, Y_sv and C. Each energy is the difference of two self-consistent total energies, with and without the hole (ΔSCF). The hole is spherical and has no spin, and the rest of the core is frozen. The runs have no spin. The electron leaves the slab. Our own classical correction turns the thin slab, with a hole in every cell, into a thick solid with one hole. It treats the hole as a charge in a layered dielectric (after Komsa and Pasquarello, Phys. Rev. Lett. 110, 095505, 2013), whose permittivity is the slab's own answer to a field in r²SCAN. With a hole the bands' fillings are held, with few or no empty bands, so VASP's warnings of too few bands and of their order are expected. The energy is minimised until a step gains under 3 meV, or for at most 16 steps (twice, if those still gain over 30), in PBEsol from the ground state's orbitals, and then in each other functional from the last one's. That aims at the state which grows out of the ground state, though where the hole pulls an empty level down, electrons can drift into it. Charges are Bader's, from critic2, and count the hole's own. They're only a rough guide to a shift, since a hole makes its atom's basin swell, and the border between two atoms of one element moves easily. So a species' gain of Bader electrons overstates what the hole draws from the slab, most of all where its atom is bonded to the surface. A bond here is a distance within about 0.4 Å of the sum of two covalent radii.", "scale": "The calculation gives only differences, so each functional is made to match one measured line of each element, which no shift depends on: Y 3d5/2 at 155.8 eV from the Fermi level in yttrium (as given by the X-Ray Data Booklet), with HSE06 made to match r²SCAN on YCp3 gas instead; C 1s at 290.84 eV in CH4 gas (as given by Wang and Chong, 2025); O 1s at 539.9 eV in H2O gas (as given by Ozaki et al., 2016); Si 2p3/2 at 107.1 eV in SiH4 gas (our estimate from the 107.3 eV that Ozaki et al., 2016 give for Si 2p, which we take for the doublet's centre). ", "known_errors": "Our lab check was on OH, water and small molecules on oxides, half of them on TiO₂. r²SCAN missed 14 measured shifts between two lines of one element in one sample by 0.30 eV on average, or 11% of their mean size (HSE06 by 0.31 eV and PBEsol by 0.29 eV), and by 1.1 at most, and had the right sign in 14 of the 14 of 0.2 eV or more. It missed 4 distances between lines of unlike elements by 0.34 eV on average, or 0.16% (HSE06 by 0.26 eV and PBEsol by 0.53 eV), and by 0.5 at most. That met our own marks. It had no case like this one, with such a species on this sort of substrate, so these values' errors may be larger. A transition metal's own line in a compound is less sure: r²SCAN missed 6 measured shifts of Ti, Cr, Fe and Co between gases by 0.45 eV on average, or 18% (HSE06 by 0.30 eV). The scale of Y is set in a metallic crystal, and carries over to other materials less well. On such scales r²SCAN's binding energies of gases were off from measurements by -0.1 to +0.1 eV for Sn, -1.2 to -0.3 eV for Ti, -1.1 to -0.3 eV for Cr, +0.3 to +0.4 eV for Fe and +0.2 to +0.9 eV for Co (at most 0.3%), and no other element was tested. A distance between such a line and another element's has that error too, and shifts between like compounds should be surer. On the molecules by which we chose the PAW files, r²SCAN's shifts differed on average from those of all-electron PySCF, whose whole core relaxes, by 0.01 eV for Y (1%; 3 molecules; 0.03 eV in the final-state part alone), 0.05 eV for C (1%; 10 molecules; 0.03 eV in the final-state part alone), 0.03 eV for O (2%; 8 molecules; 0.05 eV in the final-state part alone) and 0.18 eV for Si (7%; 6 molecules; 0.11 eV in the final-state part alone). In tests on a few insulators and semiconductors, a line moved by 0.03 eV on average and 0.16 at most with the holes twice as far apart, at the same coverage (21 holes, in PBEsol); by 0.03 eV on average and 0.10 at most with a thicker slab (9 holes, in PBEsol); by 0.01 eV on average and 0.08 at most with a finer k-mesh (15 holes, in PBEsol); by 0.03 eV on average and 0.13 at most with a cutoff of 600 eV and exact projectors (9 holes, in r²SCAN). Between our thin slabs of one compound, the distance of the substrate's own lines from each other varies by up to about 0.4 eV (0.7 in SrTiO₃). No shift of a surface species from a free molecule was checked against measurements, and such a one also has the error of the face's vacuum level. The lines are for this coverage, and include the field of the species in the other cells. In three PBEsol tests outside metals, a quarter of the coverage moved a line by 0.14 to 0.37 eV, or 14 to 27% of the species' change to the vacuum level. A line also depends on its structure: bonds 0.02 Å shorter moved one molecule's Hf 4f by 0.22 eV.", "substrate": {"about": "Its own lines are of a hole on one atom near the clean slab's middle, which is only 4 Å under its outermost atoms, moved by their initial-state shifts to the mean of that element's atoms there.", "binding_energy_eV": {"Si 2p3/2": {"r²SCAN": 108.64, "HSE06": 108.69, "PBEsol": 108.4}, "O 1s": {"r²SCAN": 537.97, "HSE06": 537.95, "PBEsol": 537.94}}, "electronic_permittivity_in_the_slab's_middle_in_r²SCAN": 2.2, "change_of_the_vacuum_level_from_the_clean_face's_in_r²SCAN_eV": -0.22}, "lines": [{"line": "Y 3d5/2", "atom": "Y1", "which_is": "Y in Y(MeCp)3, bonded to 15 C, and to O of the surface", "atoms_like_it_with_itself": 1, "bond_lengths_ang": {"C": "2.65 to 2.79", "surface O": [2.47]}, "height_over_the_clean_face's_outermost_heavy_atom_ang": 2.4, "binding_energy_eV": {"r²SCAN": 162.03, "HSE06": 162.06, "PBEsol": 161.84}, "shifts": [{"from": "free Y(MeCp)3's Y bonded to 15 C", "eV": {"r²SCAN": -0.33, "HSE06": -0.3, "PBEsol": -0.38}, "initial-state_part_in_r²SCAN_eV": 0.23, "final-state_part_in_r²SCAN_eV": -0.56}], "in_r²SCAN": {"bader_charge_without_and_with_the_hole_e": [1.98, 2.04], "species'_gain_of_bader_electrons_with_the_hole": 0.09, "correction_for_the_hole's_images_already_included_eV": 2.32}}, {"line": "C 1s", "atom": "C2", "which_is": "C in Y(MeCp)3, bonded to H, 2 C and Y", "atoms_like_it_with_itself": 12, "bond_lengths_ang": {"H": [1.08], "C": [1.41, 1.42], "Y": [2.68]}, "height_over_the_clean_face's_outermost_heavy_atom_ang": 3.4, "binding_energy_eV": {"r²SCAN": 288.95, "HSE06": 289.0, "PBEsol": 289.04}, "shifts": [{"from": "free Y(MeCp)3's C bonded to H, 2 C and Y (the one at 289.33 eV in r²SCAN, 1.41, 1.42 and 2.65 Å from its heavy neighbours)", "eV": {"r²SCAN": -0.38, "HSE06": -0.39, "PBEsol": -0.4}, "initial-state_part_in_r²SCAN_eV": 0.17, "final-state_part_in_r²SCAN_eV": -0.55}], "in_r²SCAN": {"bader_charge_without_and_with_the_hole_e": [-0.16, -1.26], "species'_gain_of_bader_electrons_with_the_hole": 0.06, "range_of_the_like_atoms'_initial-state_shifts_from_this_one_eV": [-0.09, 0.13], "correction_for_the_hole's_images_already_included_eV": 2.34}}, {"line": "C 1s", "atom": "C3", "which_is": "C in Y(MeCp)3, bonded to 3 C and Y", "atoms_like_it_with_itself": 3, "bond_lengths_ang": {"C": [1.41, 1.42, 1.5], "Y": [2.77]}, "height_over_the_clean_face's_outermost_heavy_atom_ang": 3.3, "binding_energy_eV": {"r²SCAN": 289.23, "HSE06": 289.28, "PBEsol": 289.35}, "shifts": [{"from": "free Y(MeCp)3's C bonded to 3 C and Y", "eV": {"r²SCAN": -0.49, "HSE06": -0.5, "PBEsol": -0.52}, "initial-state_part_in_r²SCAN_eV": 0.12, "final-state_part_in_r²SCAN_eV": -0.61}], "in_r²SCAN": {"bader_charge_without_and_with_the_hole_e": [-0.26, -1.28], "species'_gain_of_bader_electrons_with_the_hole": 0.07, "correction_for_the_hole's_images_already_included_eV": 2.32}}, {"line": "C 1s", "atom": "C4", "which_is": "C in Y(MeCp)3, bonded to 3 H and C", "atoms_like_it_with_itself": 3, "bond_lengths_ang": {"H": [1.09, 1.09, 1.09], "C": [1.5]}, "height_over_the_clean_face's_outermost_heavy_atom_ang": 5.8, "binding_energy_eV": {"r²SCAN": 290.11, "HSE06": 290.11, "PBEsol": 290.1}, "shifts": [{"from": "free Y(MeCp)3's C bonded to 3 H and C", "eV": {"r²SCAN": -0.45, "HSE06": -0.46, "PBEsol": -0.46}, "initial-state_part_in_r²SCAN_eV": 0.07, "final-state_part_in_r²SCAN_eV": -0.52}], "in_r²SCAN": {"bader_charge_without_and_with_the_hole_e": [0.01, -1.11], "species'_gain_of_bader_electrons_with_the_hole": 0.06, "correction_for_the_hole's_images_already_included_eV": 2.5}}, {"line": "O 1s", "atom": "O5", "which_is": "surface O bonded to H and Si, and to Y of the species", "atoms_like_it_with_itself": 1, "bond_lengths_ang": {"H": [0.97], "Si": [1.64], "species Y": [2.47]}, "height_over_the_clean_face's_outermost_heavy_atom_ang": 0.1, "binding_energy_eV": {"r²SCAN": 538.65, "HSE06": 538.62, "PBEsol": 538.56}, "shifts": [{"from": "the substrate's own line", "eV": {"r²SCAN": 0.67, "HSE06": 0.67, "PBEsol": 0.62}, "initial-state_part_in_r²SCAN_eV": 0.69, "final-state_part_in_r²SCAN_eV": -0.02}], "in_r²SCAN": {"bader_charge_without_and_with_the_hole_e": [-1.5, -0.92], "correction_for_the_hole's_images_already_included_eV": 2.2}}], "agreement_of_the_functionals": {"shifts_whose_sign_they_agree_on": 5, "shifts_whose_sign_they_disagree_on": 0, "their_mean_span": "0.04 eV, or 8% of the shifts' mean size"}, "clean_face's_top_atoms'_binding_energies_in_r²SCAN_eV": ["O bonded to H and Si, 0.3 Å deep: 538.52", "O bonded to 2 Si, 1.3 Å deep: 538.13", "O bonded to 2 Si, 1.9 Å deep: 538.04", "O bonded to 2 Si, 2.9 Å deep: 537.98"], "structure": {"about": "In Å, with z along the outward normal. The atoms with lines are numbered, and the rest of the species and the slab's nearest atoms follow.", "cell_ang": [[12.857, 0.0, 0.0], [-2.052, 12.692, 0.0], [0.0, 0.0, 25.0]], "atoms": ["Y1 0.00 0.00 0.00", "C2 -2.11 1.25 1.08", "C3 2.60 0.33 0.92", "C4 -0.57 -1.22 3.47", "O5 -0.63 -0.68 -2.29", "C -1.08 2.21 1.25", "C -0.56 2.72 2.55", "C -0.75 2.69 -0.04", "C -1.53 2.01 -0.99", "C -2.39 1.11 -0.29", "H -2.61 0.73 1.89", "H 0.40 3.23 2.43", "H -1.25 3.45 3.00", "H -0.42 1.92 3.28", "H -0.01 3.44 -0.26", "H -1.49 2.16 -2.06", "H -3.08 0.41 -0.74", "C -1.70 -1.83 1.20", "C -0.57 -1.70 2.05", "C 0.53 -2.25 1.35", "C 0.10 -2.67 0.07", "C -1.29 -2.41 -0.01", "H -2.71 -1.52 1.44", "H -0.77 -2.04 4.16", "H -1.35 -0.47 3.64", "H 0.39 -0.78 3.75", "H 1.53 -2.33 1.73", "H 0.74 -3.10 -0.69", "H -1.96 -2.62 -0.84", "C 2.17 1.57 0.38", "C 3.00 0.10 2.34", "C 2.72 -0.58 -0.16", "C 2.36 0.08 -1.35", "C 2.02 1.42 -1.02", "H 2.01 2.47 0.95", "H 4.05 0.39 2.49", "H 2.91 -0.94 2.63", "H 2.41 0.71 3.03", "H 3.03 -1.61 -0.09", "H 2.32 -0.36 -2.34", "H 1.66 2.19 -1.70", "H -0.77 -1.64 -2.28", "Si -0.63 0.01 -3.78", "H 4.05 1.89 -1.99", "H -3.81 2.44 -1.63", "H -0.82 -4.39 -1.93", "O -2.02 0.78 -4.08", "H -4.78 -0.13 -2.49", "O 0.57 1.07 -3.74", "O -0.47 -1.15 -4.87", "O -0.71 -3.94 -2.77", "O 1.72 -2.34 -4.10", "O -4.42 -1.00 -2.66", "O 2.86 -3.87 -2.25", "O 3.08 1.12 -4.58", "O 1.78 3.36 -4.28", "O -4.55 2.47 -2.25", "O 4.30 -2.18 -3.68", "Si 1.63 1.81 -4.71", "O -3.09 4.17 -3.67", "H 2.82 -4.83 -2.20", "O 4.61 2.28 -2.69", "Si 3.05 -3.20 -3.71", "O 1.17 5.42 -2.70", "H 2.08 5.45 -2.38"]}, "run_times": ["the ground state of a slab in VASP, in PBEsol and then r²SCAN and then HSE06, with its answer to a field (152 atoms): 2,189 s on 16 vCPUs (AMD EPYC).", "a core hole of a slab in VASP, in PBEsol and then r²SCAN and then HSE06, 5 runs (152 atoms): 1,042 to 1,464 s each on 16 vCPUs (AMD EPYC)."]}